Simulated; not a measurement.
{"formula": "SrTa2O6", "space_group": "P-31m", "property": "band gap", "method": {"name": "HSE06, without phonons or spin–orbit coupling, but for the values that name the coupling", "program": "dft"}, "notes": ["The change that spin–orbit coupling makes to the gap is from HSE06 made self-consistent with it."], "values": {"band_gap_eV": 6.06, "gap_type": "direct", "valence_top_at": "M", "conduction_bottom_at": "M", "least_direct_gap_eV": 6.06, "band_gap_with_spin_orbit_eV": 6.01, "gap_type_with_spin_orbit": "indirect, but nearly direct", "least_direct_gap_with_spin_orbit_eV": 6.04}, "measured": ["Measured on SrTa2O6 (orthorhombic, Pnma): band gap 4.4 eV.", "Measured on SrTa2O6 (phase not stated): band gap 4.4 eV (powder)."], "structure": {"cell": {"a": 5.314, "c": 5.305}, "sites": [["Sr", "1a", 0, 0, 0], ["Ta", "2d", "1/3", "2/3", 0.5], ["O", "6k", 0.3817, 0, 0.2934]], "relaxed_in": "r²SCAN", "starting_structure": "a calculated one from the Alexandria database"}, "ground_state": {"method": "r²SCAN", "program": "dft", "energy_above_hull_meV_per_atom": 36, "band_gap_eV": 4.95, "band_gap_with_spin_orbit_eV": 4.9, "magnetic_order": "none"}, "notes_on_the_results": {"notes": ["The valence bands are as high at Γ, to within 0.01 eV.", "The remaining notes are on the crystal's structure and ground state.", "The crystal lies 36 meV per atom above another structure of this formula, a measured one (COD 1534928) in space group Pnma."], "on_the_method": {"known_error": "In our tests on 35 oxides of early transition metals to which it gave over 4 eV, HSE06's gap was always wider than the measured one, mostly an edge of absorption, by 1.0 eV on average."}}, "run_times": {"this_property": ["HSE06 single point (9 atoms, 4×4×4 k-mesh): 10 s on 16 vCPUs (AMD EPYC).", "HSE06+SOC single point (9 atoms, 4×4×4 k-mesh): 34 s on 16 vCPUs (AMD EPYC).", "Together these used 12 vCPU-minutes."]}}